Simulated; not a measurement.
{"formula": "NaLaOsH6", "space_group": "F-43m", "property": "band gap", "method": {"name": "HSE06, without phonons or spin–orbit coupling, but for the values that name the coupling", "program": "dft", "known_error": "In our tests on 13 compounds of Ru, Rh or Os without moments, to which it gave under 2.3 eV, HSE06's gap was always wider than the measured one, by 0.35 eV on average."}, "notes": ["If this gap lies between the filled and the empty d levels of Os, excitations within that shell can absorb light far below it.", "The change that spin–orbit coupling makes to the gap is from HSE06 made self-consistent with it."], "values": {"band_gap_eV": 3.73, "gap_type": "indirect", "valence_top_at": "Γ", "conduction_bottom_at": "X", "least_direct_gap_eV": 3.94, "least_direct_gap_at": "X", "band_gap_with_spin_orbit_eV": 3.46, "least_direct_gap_with_spin_orbit_eV": 3.72}, "structure": {"cell": {"a": 7.326}, "sites": [["Na", "4a", 0, 0, 0], ["La", "4b", 0.5, 0.5, 0.5], ["Os", "4c", 0.25, 0.25, 0.25], ["H", "24g", 0.0159, 0.25, 0.25]], "relaxed_in": "r²SCAN", "starting_structure": "a calculated one, made by putting other elements into a structure from the Materials Project or the Crystallography Open Database and relaxing it with the learned potential PET-OMat"}, "ground_state": {"method": "r²SCAN", "program": "dft", "energy_above_hull_meV_per_atom": 0, "band_gap_eV": 2.86, "band_gap_with_spin_orbit_eV": 2.63, "magnetic_order": "none"}, "run_times": {"this_property": ["HSE06 single point with band energies (9 atoms, 5×5×5 k-mesh, bands at 3 k-points): 16 s on 16 vCPUs (Intel Xeon).", "HSE06 single point with band energies (9 atoms, 4×4×4 k-mesh, bands at 1 k-point): 4 s on 16 vCPUs (AMD EPYC).", "HSE06+SOC single point with band energies (9 atoms, 4×4×4 k-mesh, bands at 1 k-point): 14 s on 16 vCPUs (AMD EPYC).", "Together these used 9.1 vCPU-minutes."]}}